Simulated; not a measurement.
{"material": "amorphous Al₀.₉Ga₀.₁O₁.₅ on Si", "family": "amorphous insulators on silicon, germanium and other cubic channels", "design": {"channel": "Si", "host": "Al", "guest": "Ga", "share": 0.1, "nitrogen": 0}, "what": "one cell of amorphous Al₀.₉Ga₀.₁O₁.₅", "formula": "Al45Ga5O75", "method": "Quenched from the melt with the learned potential PET-MAD, which also gave the vibrations, and relaxed with its cell in r²SCAN (our DFT code). The gap with vibrations is from one snapshot, so its difference from the gap at rest is noisy. A gap is at Γ. It passes over one filled level for every 20 anions, and up to as many empty ones that are spread over fewer than ten atoms. Our DFT code is version 0.2.0, and VASP is version 6.6.1, in our patched build r10. PET-MAD gives forces in two ways, as the gradient of its energy and by a quicker direct prediction, which needn't agree with it. This cell was quenched with the gradient, and the glasses in the method's own check against measurements with the direct forces. The optical permittivity is from r²SCAN in VASP.", "check_against_measurements": {"summary": "This method failed its check, against internal photoemission from one group on 12 channels and photoemission from seven groups on silicon. Between channels, a change in the insulator's conduction edge over the channel's valence edge was 0.68 eV off (root mean square), where 0.5 was allowed and predicting no change gives 0.70. A change of insulator was 0.69 eV off for electrons, against 0.64, and 0.87 for holes, against 0.92. Without silica, both were about twice as far off as predicting no change. Against internal photoemission, the conduction edges of insulators other than silica lay 0.5 eV too low on silicon, on average, and 0.5 eV too high on germanium. Barriers for holes were 0.7 eV too high on average, and Al₂O₃'s and HfO₂'s on silicon 0.9 to 2.3 eV too high. Nine of the alloy channels weren't compared, SiGe among them. The channel's gap, which the barrier for electrons subtracts, is unchecked, as are the density, the permittivity and the bonds.", "properties": {}}, "caveats": ["By our own rule, a cell is partly crystallised if its cations' strongest Bragg peak is over half a perfect crystal's. Glassy ones have 0.15 to 0.4 of it, and some lie between.", "The hybrid's gaps of these glasses can miss those of real films by about 2 eV either way. Silica's is 9.9 eV against a measured 8.9 (Afanas'ev and Stesmans, 2000)."], "quench_ps": 13.8, "partly_crystallised": false, "density_g_cm3": 3.36, "optical_permittivity_zz": 2.83, "gap_ev": {"r2scan": 4.064, "hse06": 5.18, "dielectric_dependent_pbe0": 6.987, "dielectric_dependent_pbe0_with_vibrations": 6.809}, "cations": {"Al": {"anions_around": 4.556, "median_bond_angstrom": 1.813}, "Ga": {"anions_around": 4.8, "median_bond_angstrom": 1.931}}, "largest_force_left_ev_angstrom": 0.036, "structure_from_learned_potential": {"lattice_angstrom": [[11.107, 0.0, 0.0], [0.0, 11.107, 0.0], [0.0, 0.0, 11.107]], "sites_fractional": [["O", 0.6369, 0.435, 0.9349], ["O", 0.1029, 0.7795, 0.3283], ["O", 0.1846, 0.376, 0.2462], ["O", 0.6932, 0.8375, 0.7449], ["Al", 0.2556, 0.6144, 0.5825], ["O", 0.0309, 0.559, 0.1937], ["Al", 0.5949, 0.5947, 0.9516], ["O", 0.5152, 0.197, 0.4161], ["Al", 0.8699, 0.5721, 0.1858], ["O", 0.4628, 0.8436, 0.6472], ["O", 0.5754, 0.6321, 0.7799], ["O", 0.9103, 0.9318, 0.2784], ["Al", 0.7773, 0.7902, 0.8697], ["O", 0.9765, 0.4942, 0.8548], ["Al", 0.4362, 0.0427, 0.403], ["O", 0.4641, 0.0822, 0.2441], ["Al", 0.2933, 0.0955, 0.6673], ["Al", 0.9129, 0.0148, 0.8533], ["Al", 0.4982, 0.5454, 0.4425], ["Al", 0.0882, 0.4327, 0.5606], ["Al", 0.3759, 0.8043, 0.5254], ["Ga", 0.0919, 0.4148, 0.924], ["Al", 0.9015, 0.0045, 0.5777], ["Al", 0.0939, 0.8516, 0.6583], ["O", 0.2787, 0.6691, 0.1556], ["Al", 0.1828, 0.1855, 0.466], ["Al", 0.6631, 0.8066, 0.1348], ["O", 0.7867, 0.3213, 0.4885], ["Al", 0.8616, 0.557, 0.4806], ["O", 0.1017, 0.3023, 0.0428], ["O", 0.0384, 0.0485, 0.1204], ["Al", 0.5009, 0.0379, 0.8458], ["O", 0.4176, 0.4158, 0.8334], ["O", 0.9647, 0.945, 0.7159], ["Ga", 0.1486, 0.9138, 0.0688], ["O", 0.9785, 0.5518, 0.5869], ["Al", 0.6926, 0.6766, 0.6795], ["Al", 0.4545, 0.7415, 0.7766], ["O", 0.6729, 0.8533, 0.2979], ["O", 0.2183, 0.9409, 0.7018], ["O", 0.575, 0.534, 0.1102], ["O", 0.6419, 0.3551, 0.2718], ["Al", 0.9614, 0.5974, 0.7433], ["Al", 0.6746, 0.3922, 0.5767], ["O", 0.1459, 0.0577, 0.3653], ["O", 0.6593, 0.3115, 0.7086], ["O", 0.3104, 0.9121, 0.115], ["O", 0.5051, 0.7583, 0.1509], ["O", 0.7369, 0.9486, 0.0949], ["O", 0.8265, 0.6679, 0.7717], ["O", 0.4003, 0.6446, 0.514], ["Al", 0.2999, 0.3647, 0.7421], ["Al", 0.9088, 0.2411, 0.5505], ["O", 0.5927, 0.0408, 0.7074], ["O", 0.5231, 0.4144, 0.5273], ["O", 0.0775, 0.7114, 0.7478], ["O", 0.7191, 0.1268, 0.3158], ["O", 0.9353, 0.2491, 0.2539], ["O", 0.7743, 0.9369, 0.5158], ["Ga", 0.0218, 0.3935, 0.2821], ["O", 0.5177, 0.0275, 0.0109], ["Al", 0.6641, 0.3942, 0.1023], ["Al", 0.6707, 0.0854, 0.0216], ["Al", 0.1274, 0.6867, 0.1958], ["O", 0.7339, 0.5402, 0.5781], ["Al", 0.1105, 0.1412, 0.0041], ["O", 0.1792, 0.3026, 0.8236], ["O", 0.3762, 0.2529, 0.6636], ["Al", 0.5615, 0.3401, 0.8368], ["O", 0.5606, 0.9708, 0.4679], ["O", 0.8191, 0.725, 0.1645], ["O", 0.6785, 0.7311, 0.9807], ["O", 0.3633, 0.3936, 0.0755], ["O", 0.044, 0.7952, 0.1066], ["O", 0.9394, 0.1127, 0.462], ["O", 0.5744, 0.188, 0.87], ["Ga", 0.7871, 0.291, 0.3194], ["O", 0.7694, 0.0822, 0.8875], ["Al", 0.6169, 0.9074, 0.6139], ["Al", 0.3619, 0.4968, 0.9634], ["Al", 0.2798, 0.932, 0.8507], ["Al", 0.2695, 0.4444, 0.3584], ["O", 0.5986, 0.621, 0.3461], ["O", 0.6447, 0.2207, 0.1041], ["O", 0.4058, 0.5101, 0.3158], ["Al", 0.366, 0.7653, 0.0564], ["Al", 0.2012, 0.6705, 0.843], ["O", 0.2352, 0.7903, 0.9369], ["Al", 0.9549, 0.8191, 0.3819], ["O", 0.8375, 0.1383, 0.6618], ["O", 0.059, 0.3172, 0.4475], ["Al", 0.6979, 0.9867, 0.3836], ["O", 0.2108, 0.534, 0.9246], ["O", 0.8934, 0.878, 0.9408], ["O", 0.4339, 0.8714, 0.8712], ["Al", 0.4916, 0.6101, 0.2166], ["Al", 0.8919, 0.8717, 0.1147], ["O", 0.213, 0.7737, 0.5471], ["Al", 0.6897, 0.7384, 0.4014], ["O", 0.1794, 0.5339, 0.4532], ["O", 0.2695, 0.154, 0.0882], ["Al", 0.6986, 0.153, 0.7544], ["O", 0.1473, 0.1585, 0.6267], ["O", 0.3521, 0.0757, 0.8129], ["Ga", 0.9908, 0.0854, 0.2894], ["O", 0.8495, 0.705, 0.4191], ["Al", 0.5816, 0.2, 0.2642], ["O", 0.327, 0.0973, 0.5099], ["O", 0.3156, 0.6675, 0.7336], ["O", 0.4312, 0.6404, 0.9556], ["Al", 0.3916, 0.0488, 0.1088], ["O", 0.1627, 0.0049, 0.9331], ["O", 0.8806, 0.4816, 0.3415], ["Al", 0.4286, 0.2753, 0.5157], ["Al", 0.2457, 0.3071, 0.1176], ["O", 0.0039, 0.1479, 0.8722], ["O", 0.6395, 0.7484, 0.5472], ["O", 0.2149, 0.4704, 0.6576], ["Al", 0.0649, 0.2234, 0.7469], ["O", 0.2923, 0.3117, 0.4427], ["O", 0.0252, 0.8921, 0.5098], ["O", 0.341, 0.8977, 0.4012], ["O", 0.8109, 0.4505, 0.1145], ["O", 0.9902, 0.3293, 0.6574], ["Al", 0.1793, 0.8945, 0.4142]]}, "structure_after_r2scan": {"lattice_angstrom": [[11.143, 0.02, 0.175], [0.02, 10.908, 0.162], [0.175, 0.162, 11.238]], "sites_fractional": [["O", 0.6363, 0.435, 0.9343], ["O", 0.1048, 0.7821, 0.329], ["O", 0.1867, 0.3767, 0.2477], ["O", 0.6973, 0.8395, 0.7401], ["Al", 0.257, 0.6171, 0.5835], ["O", 0.0273, 0.5589, 0.1988], ["Al", 0.5953, 0.5971, 0.9515], ["O", 0.5086, 0.1995, 0.4058], ["Al", 0.8661, 0.5698, 0.1866], ["O", 0.4629, 0.8454, 0.6479], ["O", 0.5755, 0.633, 0.7813], ["O", 0.9066, 0.9339, 0.2827], ["Al", 0.7786, 0.7909, 0.8654], ["O", 0.9756, 0.4889, 0.8521], ["Al", 0.4372, 0.0433, 0.3988], ["O", 0.4675, 0.0794, 0.2402], ["Al", 0.293, 0.0935, 0.668], ["Al", 0.9125, 0.0152, 0.853], ["Al", 0.4976, 0.5442, 0.4423], ["Al", 0.0906, 0.4353, 0.5593], ["Al", 0.3847, 0.8085, 0.5241], ["Ga", 0.0902, 0.4131, 0.9245], ["Al", 0.8989, 0.0034, 0.5796], ["Al", 0.0943, 0.8538, 0.6587], ["O", 0.2713, 0.6652, 0.1546], ["Al", 0.1831, 0.1829, 0.4675], ["Al", 0.6607, 0.8084, 0.1335], ["O", 0.7844, 0.3187, 0.4901], ["Al", 0.8617, 0.5557, 0.4804], ["O", 0.1044, 0.3029, 0.0467], ["O", 0.0405, 0.0526, 0.126], ["Al", 0.4985, 0.0343, 0.846], ["O", 0.4156, 0.4119, 0.8331], ["O", 0.965, 0.9465, 0.7167], ["Ga", 0.1481, 0.9176, 0.077], ["O", 0.978, 0.5544, 0.5835], ["Al", 0.694, 0.6775, 0.679], ["Al", 0.4518, 0.74, 0.7767], ["O", 0.6696, 0.8543, 0.2979], ["O", 0.2165, 0.9399, 0.708], ["O", 0.5846, 0.5362, 0.1094], ["O", 0.6445, 0.3565, 0.2657], ["Al", 0.9605, 0.594, 0.7397], ["Al", 0.6727, 0.3914, 0.5777], ["O", 0.1489, 0.0572, 0.3668], ["O", 0.6588, 0.3135, 0.7119], ["O", 0.3094, 0.9087, 0.1134], ["O", 0.5033, 0.7568, 0.1512], ["O", 0.7374, 0.9522, 0.095], ["O", 0.8259, 0.6655, 0.7698], ["O", 0.4029, 0.6455, 0.515], ["Al", 0.3008, 0.3628, 0.7423], ["Al", 0.9119, 0.2441, 0.5496], ["O", 0.5915, 0.0433, 0.7068], ["O", 0.5243, 0.4102, 0.5255], ["O", 0.0776, 0.7083, 0.7451], ["O", 0.7198, 0.1298, 0.3146], ["O", 0.9369, 0.2517, 0.2578], ["O", 0.7719, 0.9421, 0.5165], ["Ga", 0.0226, 0.3951, 0.2842], ["O", 0.5175, 0.0197, 0.0102], ["Al", 0.6707, 0.394, 0.0983], ["Al", 0.6666, 0.0867, 0.016], ["Al", 0.1236, 0.6874, 0.1986], ["O", 0.7345, 0.5396, 0.58], ["Al", 0.1096, 0.1439, 0.0037], ["O", 0.1777, 0.2987, 0.8245], ["O", 0.3745, 0.2521, 0.6599], ["Al", 0.5619, 0.3406, 0.8404], ["O", 0.5598, 0.9726, 0.4679], ["O", 0.8128, 0.7239, 0.1634], ["O", 0.6768, 0.7354, 0.978], ["O", 0.3665, 0.3927, 0.0768], ["O", 0.0396, 0.7978, 0.1113], ["O", 0.9445, 0.1135, 0.4648], ["O", 0.5738, 0.1847, 0.8732], ["Ga", 0.7863, 0.2959, 0.3218], ["O", 0.7677, 0.0802, 0.884], ["Al", 0.618, 0.9108, 0.6123], ["Al", 0.3597, 0.4943, 0.9611], ["Al", 0.277, 0.931, 0.8539], ["Al", 0.2689, 0.4482, 0.3555], ["O", 0.6034, 0.6175, 0.3466], ["O", 0.6432, 0.2214, 0.0996], ["O", 0.409, 0.5117, 0.3175], ["Al", 0.3637, 0.7604, 0.057], ["Al", 0.1978, 0.6712, 0.8422], ["O", 0.2323, 0.7871, 0.9372], ["Al", 0.9572, 0.8217, 0.386], ["O", 0.8371, 0.1387, 0.6615], ["O", 0.0555, 0.3233, 0.4483], ["Al", 0.6999, 0.9864, 0.3821], ["O", 0.2095, 0.5314, 0.9239], ["O", 0.8927, 0.8751, 0.9401], ["O", 0.4317, 0.8693, 0.871], ["Al", 0.5026, 0.6061, 0.2183], ["Al", 0.8879, 0.8719, 0.1157], ["O", 0.218, 0.7804, 0.547], ["Al", 0.6904, 0.7365, 0.401], ["O", 0.1835, 0.5394, 0.4537], ["O", 0.2723, 0.1521, 0.0897], ["Al", 0.6984, 0.1522, 0.7535], ["O", 0.1477, 0.1596, 0.6279], ["O", 0.3513, 0.0757, 0.8116], ["Ga", 0.9917, 0.0866, 0.2931], ["O", 0.8499, 0.7063, 0.4176], ["Al", 0.5838, 0.2007, 0.2584], ["O", 0.3275, 0.0941, 0.5109], ["O", 0.3152, 0.666, 0.7341], ["O", 0.4315, 0.6381, 0.9574], ["Al", 0.3935, 0.0461, 0.1104], ["O", 0.1629, 0.007, 0.9378], ["O", 0.8718, 0.4811, 0.3414], ["Al", 0.4255, 0.273, 0.5115], ["Al", 0.2468, 0.3058, 0.1204], ["O", 0.0014, 0.1489, 0.8754], ["O", 0.6402, 0.7489, 0.5467], ["O", 0.2149, 0.4694, 0.6564], ["Al", 0.0638, 0.2243, 0.7475], ["O", 0.289, 0.3133, 0.4436], ["O", 0.0222, 0.8873, 0.5137], ["O", 0.347, 0.8974, 0.3962], ["O", 0.8175, 0.4487, 0.11], ["O", 0.9899, 0.3301, 0.6568], ["Al", 0.1855, 0.8912, 0.4132]]}, "run_times": ["r²SCAN and HSE06 on the channel's crystal in our DFT code (8 atoms): 26 s on 16 vCPUs (Intel Xeon).", "melt and quench of the insulator on the channel with PET-MAD, 10 runs (239 atoms): 1,036 to 1,414 s each on 16 vCPUs (AMD EPYC).", "r²SCAN relaxation of the stack in our DFT code, 10 runs (239 atoms): 105 to 224 s each on 16 vCPUs (Intel Xeon).", "melt, quench and vibrations of the glass with PET-MAD, on its energy's gradient, 6 runs (125 atoms): 6,760 to 6,919 s each on 4 vCPUs (AMD EPYC).", "r²SCAN relaxation of the glass in our DFT code, 6 runs (125 atoms): 109 to 301 s each on 16 vCPUs (AMD EPYC).", "levels of the glass in our DFT code, once with HSE06 and twice with dielectric-dependent PBE0, 6 runs (125 atoms): 171 to 451 s each on 16 vCPUs (AMD EPYC, Intel Xeon)."]}